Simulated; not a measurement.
{"material": "amorphous Sc₀.₉Ti₀.₁O₁.₅₅ on 4H-SiC", "family": "amorphous insulators on GaN and silicon carbide", "design": {"channel": "4H-SiC", "host": "Sc", "guest": "Ti", "share": 0.1, "nitrogen": 0}, "what": "band alignment of amorphous Sc₀.₉Ti₀.₁O₁.₅₅ on 4H-SiC(0001)", "method": "The line-up is the mean of 7 stacks in r²SCAN, and the insulator's edges are the median of 5 vibrating cells in dielectric-dependent PBE0. All were quenched with the learned potential PET-MAD. The channel's edges are HSE06's, with spin–orbit coupling. The code is our DFT code, but for the channel's lattice and spin–orbit shift and the permittivity, which are VASP's. The interfaces are abrupt, with no interlayer. A stack has a gap if r²SCAN gives it over 0.3 eV at its one k-point. The others are averaged in, and the barriers are unsound if they are the majority. VASP is version 6.6.1, in our patched build r9 for the channel, and our patched build r10 for the permittivity. Stacks and cells of the glass are tested by their structures, with limits of our own, and those that fail are left out of the means. A stack fails if no chain of bonds leads through its insulator, if it holds a molecule of N₂, or if it partly crystallised. A cell of the glass fails for either of the last two reasons, and also counts as partly crystallised if neighbouring cations' bond-order vectors q₆ overlap by over 0.5 on average. One with a bond between two anions is also run in r²SCAN on 2×2×2 k-points, and fails unless it has a gap of at least 0.5 eV there. Any that fail several tests are counted under only one. The method's own check against measurements was made without these tests. In 2 of the 5 cells of the glass that count, the conduction edge passes over a different number of empty levels in the snapshot than at rest, so its shift with the vibrations is partly a change of level. PET-MAD gives forces in two ways, as the gradient of its energy and by a quicker direct prediction, which needn't agree with it. The glass alone was quenched with the gradient. The stacks, and the glasses in the method's own check against measurements, were quenched with the direct forces. On average, the middles of the stacks' films are 80% as dense as the glass. The optical permittivity is from r²SCAN in VASP.", "check_against_measurements": {"summary": "Barriers for holes were compared with 18 photoemission values from three groups, mostly of simple oxides on GaN. A change of insulator within one group's values was 0.63 eV off, against 1.03 eV for predicting no change, but among the metal oxides alone it was hardly better than predicting no change. Barriers for electrons failed the same check (1.6 eV off, no better than no change), and oxynitrides, the interface's own dipole and the other properties are unchecked.", "properties": {"barrier for holes": {"bar": "missed, with an error in a change of 0.63 eV, where 0.5 was allowed and predicting no change gives 1.03", "least_change_taken_as_resolved": "0.65 eV"}}, "failed": {"barrier for electrons": "an error in a change of 1.63 eV, against a bar of 0.50 and 1.60 for predicting no change"}}, "known_limit": "Against 12 measured cases on GaN and SiC, ten of this method's conduction edges were within about 0.8 eV, as often high as low. MgO's was about 3 eV too low, and that of an oxide of Al and Ti 1.5 eV too high. So a change in the barrier for electrons between insulators was no better than predicting none.", "caveats": ["By our own rule, a cell is partly crystallised if its cations' strongest Bragg peak is over half a perfect crystal's. Glassy ones have 0.15 to 0.4 of it, and some lie between.", "The hybrid's gaps of these glasses can miss those of real films by about 2 eV either way. Silica's is 9.9 eV against a measured 8.9 (Afanas'ev and Stesmans, 2000), and MgO's barriers on GaN are 2.3 eV for holes and 0.1 for electrons, against a measured 1.2 and 2.8 (Supardan and colleagues, 2019)."], "percent_of_stacks_with_a_gap": null, "channel_gap_ev": 3.137, "values": {"electron_barrier_ev": null, "hole_barrier_ev": null, "insulator_gap_ev": 5.569, "density_g_cm3": 3.696, "optical_permittivity": 4.26}, "standard_errors_of_sampling": {"electron_barrier_ev": null, "hole_barrier_ev": null, "insulator_gap_ev": 0.129, "density_g_cm3": 0.016, "optical_permittivity": 0.025}, "tests_of_the_structures": {"stacks": {"calculated": 10, "passed": 7, "partly_crystallised": 3}, "cells_of_the_glass": {"calculated": 6, "passed": 5, "partly_crystallised": 1}}, "definitions": "The barrier for holes is the channel's valence edge less the insulator's, and that for electrons is the insulator's conduction edge less the channel's. By our own rule, the glass's valence edge passes over one filled level for every 20 anions, which in oxides usually puts it 0.2 to 0.7 eV under the highest, and with nitrogen can put it further. Its conduction edge passes over up to as many empty levels that are spread over fewer than ten atoms.", "notes_on_the_results": {"why_null": "Values of percent_of_stacks_with_a_gap, electron_barrier_ev and hole_barrier_ev that aren't known to be sound are left out."}, "run_times": ["r²SCAN and HSE06 on the channel's crystal in our DFT code (8 atoms): 8 s on 16 vCPUs (Intel Xeon).", "melt and quench of the insulator on the channel with PET-MAD, 10 runs (282 atoms): 855 to 9,969 s each on 16 vCPUs (AMD EPYC, Intel Xeon).", "r²SCAN relaxation of the stack in our DFT code, 10 runs (378 atoms): 198 to 500 s each on 16 vCPUs (AMD EPYC, Intel Xeon).", "melt, quench and vibrations of the glass with PET-MAD, on its energy's gradient, 6 runs (107 atoms): 2,995 to 6,033 s each on 4 vCPUs (AMD EPYC).", "r²SCAN relaxation of the glass in our DFT code, 6 runs (107 atoms): 121 to 262 s each on 16 vCPUs (AMD EPYC, Intel Xeon).", "levels of the glass in our DFT code, once with HSE06 and twice with dielectric-dependent PBE0, 6 runs (107 atoms): 258 to 455 s each on 16 vCPUs (AMD EPYC, Intel Xeon)."]}